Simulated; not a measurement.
{"formula": "MgZn2(AsO4)2", "space_group": "P2_1/c", "property": "point defect", "of": {"defect": "Li on Zn's site"}, "method": {"name": "r²SCAN supercell at one k-point, searched from several starting structures in PBEsol, corrected for its size, and set against HSE06's band edges", "program": "VASP 6.6.1, with our DFT code for the band edges and the permittivity, and pydefect 0.10.1 for the correction", "known_error": "Twenty-four acceptors' levels were 0.26 eV from measured ones on average, and mostly too deep, and localised holes were up to 0.8 eV too deep; formation energies were 0.5 eV off for Schottky and Frenkel pairs, nearly all in halides, and a like calculation of neutral oxygen vacancies was 0.8 eV off."}, "notes": ["Charges from +1 to −1 were calculated, in a supercell of 78 atoms whose images lie 9.9 Å apart. There, at one mean-value k-point, away from Γ, VASP relaxed ten defect structures with PBEsol, and then, with r²SCAN, the best at each charge that the defect held. A relaxation stops, often at its first step in the second functional, once it is predicted to gain under 4 meV more in the first or 8 meV in the second, and that gain is counted. One that runs out of steps may have up to 50 meV left. The size correction (after Kumagai and Oba) uses a static permittivity of 6.4 to 8.3 by axis.", "The remaining notes are on the crystal's structure and ground state.", "The gap in r²SCAN is typically 20 to 30% too narrow, by our tests."], "caution": "Some of these results are doubtful; see the notes after them.", "values": {"host_band_gap_eV": 4.89, "stable_charges": [0, -1], "further_charges_may_be_stable": true, "transition_levels": [{"charges": "0/-1", "above_valence_band_eV": 1.53, "below_conduction_band_eV": 3.36, "kind": "hole localised at the defect"}], "formation_energy_with_fermi_level_at_valence_band_top_eV": {"0": 1.78, "-1": 3.31}, "formation_energy_with_fermi_level_in_mid_gap_eV": 0.86, "growth_for_these_energies": {"favours_the_defect": "most", "chemical_potentials_from_elements_at_0_K_eV": {"Li": -3.62, "Zn": -2.44}, "in_equilibrium_with": ["O₂ gas at 1000 K and 1 bar", "solid MgAs₂O₆ (structure by analogy)", "solid LiMg₄(AsO₄)₃ (structure by analogy)", "solid LiZnAsO₄ from the Materials Project"]}, "unpaired_electrons": {"0": 1, "-1": 0}, "capture_of_a_carrier": {"charge_before": 0, "captures": "electron", "zero_phonon_line_eV": 3.36, "relaxation_energy_eV": 1.31, "mean_phonon_energy_meV": 62, "huang_rhys_factor": 21.0, "classical_barrier_to_nonradiative_capture_eV": 0.81, "emission_peak_if_radiative_eV": 2.05, "emission_width_at_300_K_eV": 0.73}}, "structure": {"cell": {"a": 5.296, "b": 8.401, "c": 8.871, "beta": 119.76}, "sites": [["Mg", "2a", 0, 0, 0], ["Zn", "4e", 0.0175, 0.1388, 0.6127], ["As", "4e", 0.3536, 0.6939, 0.3062], ["O", "4e", 0.1762, 0.6278, 0.7436], ["O", "4e", 0.2132, 0.5668, 0.1357], ["O", "4e", 0.2753, 0.6365, 0.4595], ["O", "4e", 0.2847, 0.1982, 0.1155]], "relaxed_in": "r²SCAN", "starting_structure": "a calculated one from the Materials Project"}, "ground_state": {"method": "r²SCAN", "program": "our DFT code", "energy_above_hull_meV_per_atom": 0, "magnetic_order": "none"}, "notes_on_the_results": {"notes": ["Aligned by the mean electrostatic potential, HSE06's valence-band top lies 0.90 eV below r²SCAN's, and its conduction-band bottom 0.44 eV above r²SCAN's, whose gap is 3.55 eV with the supercell's settings. Unless it is said below, a deep level stays put while those edges move, so its depth changes by that edge's shift.", "At the level (0/−1) the hole is localised on a single O (one with 1 As and 1 Mg neighbours). Its energy is taken from the orbital that it empties, in the distorted cell with that orbital filled, since r²SCAN would spread it out, and moves with the valence-band top from r²SCAN to HSE06. It isn't known whether the defect can turn positive, since no starting structure put a second hole into the first one's distortion.", "At a charge of −1, it has 5 O at 1.92 to 2.44 Å, where Zn had 5 O at 1.96 to 2.32 Å. At a charge of 0 the defect has the localised hole. 76% of its orbital is on one O, with 12% on another O nearby. The first O's bond to As, of 1.67 Å, lengthens by 0.09 Å, and its bond to Mg, of 1.98 Å, lengthens by 0.18 Å.", "At a charge of 0 the defect can capture an electron from the conduction-band bottom, which frees 3.36 eV. The atoms then move, by 3.2 amu^½ Å in mass-weighted distance, and give 1.31 eV to phonons, so the emission peaks at 2.05 eV. Of that relaxation, 0.37 eV is the correction for the cell's size, mostly for the ions' polarisation beyond it. The motion and its forces are only those within the cell. By the forces that set off that motion, the phonons' mean energy is 62 meV, and so the Huang–Rhys factor is 21. That makes the band 0.67 eV wide at half its height in the cold, and 0.73 eV at 300 K. The two states' parabolas cross 0.81 eV up, which is the classical barrier to capture without light. Any error in HSE06's gap passes into these energies. Stiff modes rule the phonons' mean energy, so the Huang–Rhys factor is a lower bound. In our tests in GaN, this method's emission peaks were 0.15 to 0.9 eV too low.", "By this method a hole also traps itself in the perfect crystal, by 0.83 eV, so no more than the rest of its depth binds it to the defect.", "With the Fermi level at the valence-band top, the formation energy is 3.31 eV at a charge of +1. By these runs that charge is never stable, and in a larger cell the defect may not keep it.", "O₂ is taken as no richer than at 1000 K and 1 bar, and all else is at 0 K. With the Fermi level less than 1.58 eV below the conduction-band bottom its energy is below zero, so it would form until it had pushed the Fermi level back.", "Only the nearest neighbours are listed, so longer bonds may be left out. HSE06 often makes so wide a gap too narrow, by a few tenths of an eV or, in the widest, by over 2 eV, so levels may lie further from one edge or both than is given, and one just inside the true gap may be missed. The edges' error also passes into the formation energies of charged states, and of those with a shallow or localised carrier."]}, "run_times": {"this_property": ["Our DFT code, r²SCAN single point (26 atoms, 36 k-points): 28 s on 4 vCPUs (Intel Xeon).", "Our DFT code, HSE06 single point with band energies (26 atoms, 20 k-points, bands at 4 k-points): 2.4 min on 16 vCPUs (Intel Xeon).", "Our DFT code, r²SCAN single point with band energies (26 atoms, 60 k-points, bands at 4 k-points): 6 s on 16 vCPUs (AMD EPYC).", "Our DFT code, r²SCAN DFPT Γ-point phonons, permittivity and Born charges with their ground state (26 atoms, 36 k-points, further k-points of its own for the field's response): 1.9 min on 16 vCPUs (Intel Xeon).", "pydefect, finite-size charge corrections, 17 runs: 2 to 4 s each on 4 vCPUs (AMD EPYC), summing to 47 s.", "Its runs, timed or not, include those on the perfect crystal, and any on an element, but not those behind its hull of competing phases."]}}